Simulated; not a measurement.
{"formula": "Rb2GaAlTe4", "space_group": "Fddd", "property": "Bader charges", "method": {"name": "r²SCAN+rVV10, with Bader's analysis of the density", "program": "our DFT code", "known_error": "In our tests on over 100 crystals, our DFT code's and VASP's mean charges of an element differed by 0.01 e in the median, and by about 0.3 e at most, in perchlorates, where our DFT code's match a calculation with all the electrons."}, "notes": ["A Bader charge is not an oxidation state: in a salt it's usually smaller, and in an alloy it also counts how the atoms share the space.", "Our own script averages the atoms' charges, and gives any maximum of the density on a bond between two like atoms of a non-metal or metalloid to those atoms.", "The values leave out spin–orbit coupling.", "The remaining notes are on the crystal's structure and ground state.", "The gap in r²SCAN+rVV10 is typically 20 to 30% too narrow, by our tests."], "structure": {"origin_choice": 2, "cell": {"a": 6.521, "b": 14.533, "c": 25.703}, "sites": [["Rb", "16g", 0.125, 0.125, 0.4414], ["Ga", "8a", 0.125, 0.125, 0.125], ["Al", "8b", 0.125, 0.125, 0.625], ["Te", "32h", 0.1226, 0.2761, 0.9323]], "relaxed_in": "r²SCAN+rVV10", "starting_structure": "a calculated one from the Alexandria database"}, "values": {"mean_charges_e": {"Rb": 0.83, "Ga": 0.73, "Al": 2.01, "Te": -1.1}, "mean_basin_volumes_Å3": {"Rb": 32.0, "Ga": 17.4, "Al": 7.9, "Te": 53.5}}, "ground_state": {"method": "r²SCAN+rVV10", "program": "our DFT code", "energy_above_hull_meV_per_atom": 47, "magnetic_order": "none"}, "run_times": {"this_property": ["Our DFT code, r²SCAN+rVV10 single point with Bader charges (16 atoms, 81 k-points): 30 s on 16 vCPUs (Intel Xeon)."]}}